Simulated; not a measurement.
{"formula": "Tl2GaBr3", "space_group": "Immm", "property": "spin–orbit splittings at the band edges", "method": {"name": "r²SCAN with spin–orbit coupling", "program": "dft", "known_error": "In our tests on 11 semiconductors with no atom heavier than tellurium, r²SCAN's split-off energies were typically 5% under the measured ones (in Carrier and Wei, arXiv:cond-mat/0403409), while its gaps are usually too narrow, and its spin splittings have had only one test against measurement (Sakano et al., arXiv:1205.3005)."}, "notes": ["The bands, and so the gap, were made self-consistent with spin–orbit coupling, with no atom moved.", "The crystal has an inversion, which with time reversal keeps every level twofold, so no band's spins are split.", "Coordinates of k are in the reciprocal axes of the conventional cell.", "The remaining notes are on the crystal's structure and ground state.", "Without spin–orbit coupling, the gap in r²SCAN+rVV10 of a halide of Tl or Pb is typically about 10% too narrow.", "With spin–orbit coupling a gap in r²SCAN+rVV10 is usually too narrow, so it needn't be nearer the real one than the gap without."], "structure": {"cell": {"a": 4.53, "b": 6.488, "c": 13.834}, "sites": [["Tl", "4i", 0, 0, 0.3302], ["Ga", "2a", 0, 0, 0], ["Br", "2d", 0.5, 0, 0.5], ["Br", "4j", 0.5, 0, 0.1533]], "relaxed_in": "r²SCAN+rVV10", "starting_structure": "a calculated one from the Alexandria database"}, "values": {"r²SCAN_gap_without_the_coupling_eV": 2.01, "r²SCAN_gap_with_the_coupling_eV": 1.84, "valence_top_at": "zone-boundary point k = (0.5, 0.5, 0)", "conduction_bottom_at": "zone-boundary point k = (0.5, 0.5, 0)", "valence_spin_splitting_meV": 0, "valence_spin_splitting_coefficient_α_eV_Å": 0, "conduction_spin_splitting_meV": 0, "conduction_spin_splitting_coefficient_α_eV_Å": 0}, "ground_state": {"method": "r²SCAN+rVV10", "program": "dft", "energy_above_hull_meV_per_atom": 106, "magnetic_order": "none"}, "notes_on_the_results": {"notes": ["Without the coupling, neither edge is a threefold level that lies clear of the other bands, so no split-off energy is given."]}, "run_times": {"this_property": ["r²SCAN single point, 2 runs (6 atoms): 4 s (48 k-points) and 5 s (192 k-points) on 4 vCPUs (Intel Xeon).", "r²SCAN single point with band energies, 2 runs (6 atoms, 48 k-points): 5 s (bands at 35 k-points) and 22 s (bands at 78 k-points) on 4 vCPUs (Intel Xeon).", "r²SCAN+SOC single point with band energies (6 atoms, 48 k-points, with a search for the band edges over many further k-points): 13 s on 16 vCPUs (Intel Xeon).", "Together these used 5.9 vCPU-minutes."]}}